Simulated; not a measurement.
{"formula": "Ca5Rh2Ag", "space_group": "I4/mcm", "property": "optical response and colour of a metal", "method": {"name": "r²SCAN", "program": "dft", "known_error": "In our tests on 21 metals, its reflectance near 633 nm missed the measured one by 4 percentage points in the median, but by 19 to 28 in copper, TiN and AuAl₂, and in an earlier test by 38 in VN."}, "notes": ["The spectrum is that of independent particles, without local fields or spin–orbit coupling. The free electrons' damping isn't calculated, but taken as 0.1 eV. The transitions between bands are smeared by 0.1 eV, and their lifetimes, which would smooth peaks and dips, are left out.", "A reflectance is a flat surface's at normal incidence, and the colour is that of its mirror reflection in daylight. They and ε are means over polarisations. The film is free-standing and has that mean ε, and the sunlight is AM1.5G. The sphere is far smaller than the wavelength, and a value for a range is a mean over photon energy.", "The lowest plasmon is taken as the first energy at which ε₁ rises through zero with an ε₂ under 2, or under 5 if that zero is sharp. The strongest peak of energy loss can lie far higher. Over 8 eV ε₁ often grazes zero, so the plasmon can be many eV wide, and another zero could have counted. Its energy hasn't been tested against measurement."], "structure": {"cell": {"a": 7.724, "c": 14.189}, "sites": [["Ca", "4c", 0, 0, 0], ["Ca", "16l", 0.1678, 0.6678, 0.1335], ["Rh", "8h", 0.3766, 0.8766, 0], ["Ag", "4a", 0, 0, 0.25]], "relaxed_in": "r²SCAN", "starting_structure": "a guess, made by putting other elements into another crystal's structure, and relaxing or resizing it with learned potentials"}, "values": {"unscreened_plasma_energy_of_free_electrons_eV": 2.37, "polarisation_of_plasmon_and_onset": "none, as they are those of the mean ε", "lowest_plasmon_eV": 9.37, "interband_onset_eV": null, "reflectance_percent": {"450 nm": 52, "550 nm": 54, "633 nm": 54, "650 nm": 54}, "permittivity_at_633_nm": {"ε1": -3.8, "ε2": 15}, "interband_ε2": {"0.5 eV": 72, "0.75 eV": 48, "1 eV": 31, "1.25 eV": 19, "1.5 eV": 18, "2 eV": 14, "3 eV": 7.7, "5 eV": 2.4}, "plasmonic_quality_−ε1/ε2_at_633_nm": 0.26, "colour_CIELAB": {"L*": 78, "a*": 1, "b*": 1, "C*": 1}, "sunlight_absorbed_by_an_opaque_piece_percent": 41, "daylight_through_a_10_nm_film_percent": 33, "width_of_hyperbolic_range_eV": 0.0, "absorption_of_a_small_sphere_in_water_um2_per_um3": {"400 to 700 nm": 25, "700 to 1350 nm": 7.2}, "mean_interband_ε2_from_800_to_2500_nm": 35}, "ground_state": {"method": "r²SCAN", "program": "dft", "energy_above_hull_meV_per_atom": 0, "magnetic_order": "none"}, "notes_on_the_results": {"notes": ["With the transitions between bands, the lowest plasmon lies at 9.37 eV, where the mean ε₁ rises through zero and ε₂, with the free electrons' part, is 0.74. By axis, the lowest plasmons are: none under 8 eV (a zero at 0.36 eV is too damped) across c and 7.37 eV along c.", "The mean ε₂ of the transitions between bands is already over 1 at 0.3 eV, the lowest energy that is looked at, so no onset is given. A clear window, in which it stays under 1 just above the plasmon, is looked for only where the plasmon lies under 5 eV.", "At 633 nm, depending on the polarisation, it reflects 52% across c and 58% along c, a contrast of 6 points.", "Between 0.5 and 5 eV, a small sphere of it in water absorbs with its most prominent peak at 4.64 eV, where its cross-section for each volume is 130 μm² per μm³ and ε is −2.1 + 2.6i for the polarisation that absorbs most. The sphere's plasmon needs ε₁ near −3.5 and a small ε₂.", "From 6.34 eV to 6.60 eV, ε₁ is negative for one polarisation and positive for another, and that is the widest of several such stretches. But to count as hyperbolic it has to be larger in size than ε₂ in both, and no such range is 0.05 eV wide. Within that stretch it comes nearest at 6.44 eV, where ε is 0.05 + 2.6i across c and −0.43 + 2.2i along c."]}, "run_times": {"this_property": ["r²SCAN single point with independent-particle optics (16 atoms, 147 k-points, 291 bands, k·p interpolation between the k-points): 2.9 min on 4 vCPUs (AMD EPYC)."]}}